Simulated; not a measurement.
{"formula": "HfTiN2", "space_group": "R-3m", "property": "phonon-limited electrical resistivity", "method": {"name": "Harmonic phonons and their coupling to the electrons by linear response in r²SCAN, without spin–orbit coupling, and then the Boltzmann equation, whose result our own script scales to the converged plasma energy", "program": "dft", "known_error": "In our tests it gave 0.35 to 1.6 times the measured resistivities of 37 compounds, and typically 0.85 times."}, "notes": ["Hf and Ti are ordered here on sites with like surroundings, over which a real sample may mix them at random. The resistivity is the ordered model's. Scattering by disorder is left out, and can far outweigh the phonons', so the disordered alloy's may be many times higher.", "The mesh of phonons stands for a supercell 12 Å wide. The electrons' smearing of 0.4 eV, with which the phonons were calculated, can hide a weak charge-density wave. For the sums over the Fermi surface, the phonons and their coupling were interpolated onto a much denser mesh.", "The resistivity that is given without an axis is the inverse of the conductivity's mean over directions, the mean free path is a mean too, and the plasma energy a root mean square.", "The wire is a square one along the best of three directions at right angles, whose walls scatter every electron diffusely. Wires in other directions may differ: in our two tests on cubic metals, they gave up to 7% more in NiAl, and about twice as much in ReO₃.", "In our tests on 20 superconductors, λ in r²SCAN was typically 1.5 times the value inferred from experiment."], "values": {"resistivity_300K_microohm_cm": 22, "resistivity_by_axis_300K_microohm_cm": {"a": 21, "c": 25}, "resistivity_rise_300K_percent_per_K": 0.41, "resistivity_77K_microohm_cm": 2.4, "resistivity_of_8nm_wire_along_best_of_three_axes_300K_microohm_cm": 29, "current_weighted_mean_free_path_300K_nm": 3.5, "drude_lifetime_300K_fs": 4.4, "electronic_thermal_conductivity_by_wiedemann_franz_300K_W_per_m_K": 33, "plasma_energy_eV": 7.1, "plasma_energy_by_axis_eV": {"a": 7.4, "c": 6.4}, "root_mean_square_fermi_speed_1e6_m_per_s": 0.72, "states_of_both_spins_at_fermi_level_per_eV_per_atom": 0.39, "electron_phonon_coupling_lambda": 0.79, "transport_electron_phonon_coupling": 1.08, "phonon_energy_below_which_half_of_the_transport_coupling_lies_meV": 25, "phonon_energy_below_which_half_of_the_resistivity_at_77K_lies_meV": 18}, "structure": {"cell": {"a": 3.119, "c": 15.106}, "sites": [["Hf", "3a", 0, 0, 0], ["Ti", "3b", 0, 0, 0.5], ["N", "6c", 0, 0, 0.2474]], "relaxed_in": "r²SCAN", "starting_structure": "a calculated one from the Materials Project"}, "ground_state": {"method": "r²SCAN", "program": "dft", "energy_above_hull_meV_per_atom": 41, "magnetic_order": "none"}, "notes_on_the_results": {"notes": ["In μΩ cm, the resistivity is 1207 times the transport coupling, λ_tr, over the square of the plasma energy in eV, times 0.87 for how fully 300 K excites the phonons, and times 0.97 for the rest: the current favours the states that scatter least, and the bands change within kT of the Fermi level. The rise with temperature and the value at 77 K are by Ziman's formula, which at 77 K lay 10 to 80% above the full Boltzmann equation in our tests.", "The mean free path isn't scaled to the converged plasma energy, and its convergence with the mesh for the Fermi surface wasn't checked. With an eighth of the points on the mesh for the Fermi surface, the resistivity comes out 5% lower, and changes by up to 5% along single directions, and the wire's differs by 5%. The full mesh's density of states is within 3% of the converged one. The phonons' own mesh wasn't refined."]}, "run_times": {"this_property": ["r²SCAN single point (4 atoms, 256 k-points): 2 s on 4 vCPUs (Intel Xeon 6975P-C).", "r²SCAN relaxation (4 atoms, 864 k-points, 4 steps): 11 s on 4 vCPUs (Intel Xeon).", "r²SCAN relaxation (4 atoms, 5,324 k-points, 4 steps): 8 s on 16 vCPUs (AMD EPYC).", "r²SCAN DFPT electron–phonon coupling with its ground state, Boltzmann resistivity and Eliashberg equations (4 atoms, 864 k-points, 32-point q-mesh, 10,976-point fine k- and q-mesh): 31 min on 16 vCPUs (Intel Xeon).", "Together these used 8.2 vCPU-hours."]}}